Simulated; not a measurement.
{"material": "amorphous Si₉₀Y₁₀ oxide", "nominal_atomic_percent": {"O": 66.1, "Si": 30.51, "Y": 3.39}, "how_its_cells_were_made": "The learned potential PET-MAD-S 1.6 cooled 6 melts of about 100 atoms (starting temperature 3900 to 4500 K) at 85 to 99 K/ps, with its pressure corrected to DFT's, to 45% of their starting temperature, and then to 300 K in a few ps. VASP, in r²SCAN+rVV10 without spin, then relaxed each glass's atoms and volume at 0 K. Springs kept the hot anions from pairing. So fast a quench leaves more disorder than a real glass has, and the composition may really crystallise or unmix.", "cells": 6, "density": {"method": "The volume that VASP's r²SCAN+rVV10 gave after the learned potential's quench.", "known_error": "It was 4% from the measured density (root mean square) in 45 oxide glasses and dense films.", "caution": "Some of these results are doubtful; see the notes after them.", "g_per_cm3": 2.53, "notes_on_the_results": {"caution": ["In cells 4 and 5, 7.6 to 9.1% of the volume lies over 2.2 Å from any atom, where another cell of this glass has 2%. Such holes can put the density, the conductivity and the dielectric constants far under a dense film's."]}}, "thermal_conductivity": {"method": "Calculated by the harmonic theory of Allen and Feldman, in r²SCAN+rVV10 without spin, by our plane-wave PAW DFT code. That relaxed each cell's atoms again at its volume, to 0.003 eV/Å, and found its force constants by perturbation theory, at 500 eV and Γ. They were interpolated to 4×4×4 wavevectors, with the long-ranged forces of the Born charges. A mode's diffusivity sums its couplings to the others by the heat flux, and we gave that sum's delta function a Gaussian's standard deviation of 1.4 to 1.5 meV, which is four spacings of the lower half of the modes. The modes have Bose–Einstein statistics, and the structure is frozen at every temperature. Anharmonicity, the long free paths of sound waves, any electrons' heat and a film's interfaces are left out.", "known_error": "It usually reads low, and it failed its check on films. For about 55 bulk oxide glasses at room temperature, it gave a median 0.8 of the measured value, and 0.65 to 1.1 for eight in ten. About a quarter of those were measured as diffusivities, which we multiplied by our own heat capacities. For 19 oxide and nitride films the median was 0.8 too, but that range was 0.5 to 1.6, and it predicted the changes between one laboratory's films no better than assuming none. In–Zn and In–Ga–Zn oxides read 0.45 to 0.75, and no oxide of Hf or Zr could be checked. Other temperatures are nearly unchecked, and the cold values can be much lower still, as Si₃N₄'s was at 100 K.", "numerical_tests": "In tests on three to fourteen oxide cells each, other k-points, a higher cutoff or HSE06 moved the value at 300 K by under 2%. Twice the atoms moved Al₂O₃'s by 2%, and SiO₂'s by −1 ± 8%. VASP's force constants, with our own sum, agreed within 3% in two cells.", "cautions": ["Some of these results are doubtful; see the notes after them."], "at_300_k_w_per_m_k": 0.855, "its_standard_error_over_the_cells": 0.05, "by_cell_at_300_k_w_per_m_k": {"1": 0.876, "2": 0.917, "3": 0.848, "4": 0.715, "5": 0.724, "6": 1.05}, "thermal_diffusivity_at_300_k_mm2_per_s": 0.492, "by_temperature_w_per_m_k": {"100 K": 0.431, "150 K": 0.594, "200 K": 0.708, "250 K": 0.792, "300 K": 0.855, "400 K": 0.942, "500 K": 0.998, "600 K": 1.03}, "notes_on_the_results": {"cautions": ["In cell 1, some interpolated modes away from Γ are imaginary, and are left out."]}}, "minimum_thermal_conductivity": {"method": "Cahill and Pohl's formula, for comparison, with the speeds of sound from Voigt's averages of VASP's r²SCAN+rVV10 elastic constants. For those a learned potential proposed how the ions follow a strain.", "known_error": "For about 75 oxides and nitrides, the value at 300 K was a median 1.0 times the measured one, and 0.7 to 1.6 for eight in ten. Such cells' Young's moduli average about a fifth under the measured ones, so the speeds are probably a tenth low.", "longitudinal_and_transverse_speeds_km_per_s": [5.43, 3.16], "at_300_k_w_per_m_k": 0.95, "at_high_temperature_w_per_m_k": 1.1}, "thermodynamics": {"method": "Our harmonic sums over the same r²SCAN+rVV10 modes of our DFT code, at constant volume.", "known_error": "They weren't checked against measurements. They leave out anharmonicity, expansion, the glass transition and the configurational entropy.", "heat_capacity_j_per_g_k": {"100 K": 0.252, "150 K": 0.39, "200 K": 0.506, "250 K": 0.602, "300 K": 0.684, "400 K": 0.807, "500 K": 0.892, "600 K": 0.949}, "vibrational_entropy_at_300_k_j_per_k_and_mole_of_atoms": 14.8, "zero_point_energy_mev_per_atom": 101.0}, "vibrations": {"method": "Our sums over the same harmonic r²SCAN+rVV10 modes and Allen–Feldman diffusivities of our DFT code, with the cells pooled. A participation ratio is 1 where all atoms share a mode's energy equally.", "known_error": "They weren't checked against measurements. In four cells of various glasses, VASP's wavenumbers agreed within about 5 cm⁻¹ (root mean square). So small a cell describes the lowest band poorly, and overstates a localised mode's participation ratio.", "columns": ["per cent of the modes", "their mean diffusivity in mm²/s", "per cent of the conductivity at 300 K", "their mean participation ratio at Γ", "per cent of the infrared intensity at Γ, by the Born charges of every cell"], "by_wavenumber_per_cm": {"0 to 100": [6.8, 0.851, 19.2, 0.37, 0.2], "100 to 200": [12.3, 0.703, 27.7, 0.45, 0.9], "200 to 300": [11.8, 0.539, 19.1, 0.47, 1.3], "300 to 400": [12.8, 0.421, 14.4, 0.47, 4.7], "400 to 500": [12.1, 0.327, 9.3, 0.45, 10.9], "500 to 600": [5.8, 0.251, 2.9, 0.39, 2.9], "600 to 700": [4.7, 0.292, 2.2, 0.34, 2.5], "700 to 800": [6.3, 0.293, 2.3, 0.31, 5.1], "800 to 900": [5.9, 0.161, 1.0, 0.21, 6.9], "900 to 1000": [4.0, 0.071, 0.2, 0.09, 13.7], "1000 to 1100": [8.9, 0.176, 0.9, 0.21, 36.6], "1100 to 1200": [6.5, 0.262, 0.7, 0.21, 11.9], "1200 to 1300": [2.0, 0.212, 0.1, 0.12, 2.5]}}, "dielectric_response": {"method": "Perturbation theory in r²SCAN+rVV10 by our DFT code, on a shifted 2×2×2 mesh, with the ions' part from the harmonic modes at Γ. One soft mode can dominate that part in a cell, so these are medians over every cell.", "known_error": "These weren't themselves checked against measurements. In 356 oxide cells both constants were a median 2% above those of a method in VASP, whose static constant erred by about 25% against measured oxides. That one was 1.6 to 1.8 times too high for five of nine films with much La or Zr, and only 0.4 to 0.6 of the four highest measured constants, those of Nb₂O₅, SrTa₂O₆, LaLuO₃ and a bismuth borate.", "electronic_dielectric_constant": 2.31, "static_dielectric_constant": 4.87, "mean_born_charges_e": {"O": -1.67, "Si": 3.22, "Y": 3.44}}, "run_times": ["r²SCAN+rVV10 relaxation, perturbation theory with a field and Allen–Feldman sums in our DFT code, 6 runs (98 to 103 atoms): 376 to 820 s each on 16 vCPUs (AMD EPYC, Intel Xeon)."]}